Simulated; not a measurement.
{"formula": "SrPb3", "space_group": "Pm-3m", "property": "phonon-limited electrical resistivity", "method": {"name": "An attempt at harmonic phonons and their coupling to the electrons by linear response in PBEsol, with spin–orbit coupling", "program": "dft", "known_error": "In our tests on 16 heavy metals it gave 0.6 to 1.3 times the measured resistivities, and typically 0.85 times."}, "notes": ["The second relaxation has no spin–orbit coupling.", "It's in PBEsol since we don't run r²SCAN's linear response with spin–orbit coupling.", "The remaining notes are on the crystal's structure and ground state.", "A real form can lie above another if it is made at high pressure or temperature. DFT can also misrank two forms, as r²SCAN puts rutile above anatase, and hcp Co above bcc."], "caution": "The crystal's structure or ground state is in some doubt; see the notes after the results.", "structure": {"cell": {"a": 5.005}, "sites": [["Sr", "1a", 0, 0, 0], ["Pb", "3c", 0, 0.5, 0.5]], "relaxed_in": "r²SCAN", "starting_structure": "a measured one from the Crystallography Open Database"}, "values": {"resistivity_300K_microohm_cm": null}, "ground_state": {"method": "r²SCAN", "program": "dft", "energy_above_hull_meV_per_atom": 8, "magnetic_order": "none"}, "notes_on_the_results": {"notes": ["No value is given. In PBEsol it has an imaginary harmonic phonon, of 2.5i meV at Γ. The crystal may distort, or be held by its atoms' own motion, or the functional may be wrong. A mode this small can also come from too few k-points. Over the three modes of that frequency, Pb has 82% of the atoms' mean square displacement and Sr 18%. Of the mean square motion between Pb and its nearest neighbours (Sr and Pb), 38% is along the bonds and the rest across them. For the linear response, the crystal was first relaxed again in PBEsol, where its volume is 3.8% smaller.", "The remaining notes are on the crystal's structure and ground state.", "The crystal's relaxation began in space group P4/mmm with 4 atoms in the primitive cell, and ended within 0.03 Å of the higher symmetry of space group Pm-3m.", "The crystal lies 8 meV per atom above another structure of this formula, one built by analogy with a form of SrPb₃, in space group R3m.", "Spin–orbit coupling takes the ground state's density of states at the Fermi level from 0.25 to 0.42 per eV per atom."]}, "run_times": {"this_property": ["PBEsol single point (4 atoms, 5×5×5 k-mesh): 2 s on 4 vCPUs (AMD EPYC 9R45).", "PBEsol relaxation, 2 runs (4 atoms): 5 s (500 k-points, 5 steps) and 8 s (2,048 k-points, 4 steps) on 4 vCPUs.", "PBEsol+SOC DFPT electron–phonon coupling with its ground state, Boltzmann resistivity and Eliashberg equations, stopped early after an imaginary phonon (4 atoms, 9×9×9 k-mesh, 3×3×3 q-mesh): 3.6 min on 60 vCPUs (Intel Xeon).", "Together these used 3.6 vCPU-hours."]}}